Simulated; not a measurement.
{"step": "Al(CH3)3Cl* + RuCl3* → Al(CH3)2Cl* + Ru(CH3)Cl3*", "face": "RuAl(110)", "about": "Part of a network of reactions for the thermal atomic layer deposition of RuAl on itself. The slab was cut from the crystal at rev-vdW-DF2's lattice (a = 2.993 Å), and is 6.3 Å thick, with its lowest 50% of atoms held and Al and Ru outermost. In rev-vdW-DF2 its surface energy is 42% above that of the lowest face that was tried, (100), at chemical potentials midway between those of the film's equilibria with its two neighbouring solids. In rev-vdW-DF2's tests of this slab with Cl, CO and an adatom, a finer k-mesh than the energies' moved an energy of adsorption by up to 0.007 eV (0.4%), a wider cell (where the site was the same) by 0.01 eV (0.6%), and more held layers by 0.05 eV (2.7%), where the percentages are of those energies' mean size. The clean slab has no moment in rev-vdW-DF2, but r²SCAN+rVV10 has a magnetic state that is 1 meV an atom lower, which isn't used.", "method": "Plane-wave PAW DFT in our DFT code. rev-vdW-DF2 made the structures and vibrations, from starts that learned potentials proposed, and r²SCAN+rVV10, optB88-vdW and RPBE are single points on those structures. optB88-vdW is close kin to rev-vdW-DF2, so their agreement shows little, and RPBE has no dispersion, so it binds large fragments too weakly. A star marks what is adsorbed. Each fragment is alone in its cell on a clean face, where a film that grows is crowded and rough. Energies are electronic, with no zero-point energy unless they say so. The slab is Al32Ru32, with its lowest 32 atoms held, in a cell of 1.01 nm² by 25 Å, with a dipole correction. Its k-mesh is 2×2 shifted for structures and 3×3 for energies, which are extrapolated from a Gaussian smearing of 0.2 eV. Each energy had a search for lower electronic states. rev-vdW-DF2's also tested for a magnet, and the other methods have spin only where it found one. Reactants and products are each at their lowest found, and apart, from runs that aren't among those timed here. For a metal complex that any cycle doses, a whole silane, H2, O2, O3 and N2O, that is only among the forms in which it lands from the gas.", "search": "The learned potential PET-MAD began 36 scans and 80 guesses with the bonds half made, and refined the lowest.", "known_errors": ["Against 9 binding energies of H, O and small molecules on Ru, Rh and Ir, derived from measurements, the mean absolute error was 0.33 eV (29% of the mean size) in rev-vdW-DF2, 0.49 (43%) in r²SCAN+rVV10, 0.33 (29%) in optB88-vdW and 0.29 (25%) in RPBE. In rev-vdW-DF2, all of them were too strong. RPBE's error is mostly that of NH₃ and two alkanes, which it binds too weakly or not at all. In rev-vdW-DF2, 7 differences between them of over 0.2 eV (0.61 on average) were 25% off, and 100% had the right sign. So rev-vdW-DF2 missed our pass mark (0.2 eV and 25%, with differences under 50% off and 85% right in sign). Trends between faces are barely tested. No measured case had a halogen, a precursor or a large ligand, or was on Mo or a compound.", "In all 26 whole reactions that were checked against tabulated enthalpies (of metal halides, carbonyls and RuO₄), all four methods put the way from the gaseous precursor to the film too far uphill, by a mean 1.6 to 1.9 eV a molecule (47% to 57% of the mean size). Their spread doesn't show this error, and how it's shared among the steps is unknown.", "A random 162 steps were searched again on PET-MAD alone, about three times as hard and from another seed. In rev-vdW-DF2 its top was over 0.1 eV lower (about 14% of a typical barrier) in 24, and that much higher in 11. Only 10 of the lower ones were converged saddles that lead to the products, and those were at most 0.5 eV lower.", "As a test of the program alone, VASP made r²SCAN+rVV10 single points on the same structures for 1099 steps of smaller fragments without spin. Its barriers differed from our DFT code's by a mean 0.004 eV (0.6% of their mean size), and by at most 0.03."], "outcome": "Its barrier is unknown, which doesn't show that the step is slow. The search with the potential found no path from these reactants to these products.", "reaction_energy_eV": {"rev-vdW-DF2": -1.62, "r²SCAN+rVV10": -1.76, "optB88-vdW": -1.54, "RPBE": -1.61, "range": "0.22 eV, 13% of their mean size (0.22 eV without RPBE)", "signs": "agree"}, "run_times": ["a search for a fragment's poses with the learned potential PET-MAD (78 atoms): 611 s on 16 vCPUs (Intel Xeon).", "a search for a step's saddles with the learned potential PET-MAD (82 atoms): 1,594 s on 16 vCPUs (AMD EPYC)."]}